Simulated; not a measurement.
{"formula": "LaAl2", "space_group": "P6/mmm", "property": "plasma frequency and Fermi velocity", "method": {"name": "r²SCAN", "program": "The DFT code and BoltzTraP2 26.3.1", "known_error": "In our tests on 28 metals, its plasma frequencies missed the measured ones by 13% in the median and were mostly too high, most of all in the magnets Fe and FeSn, at 1.7 and 2.6 times the measured."}, "notes": ["BoltzTraP2 interpolated the bands from 216 irreducible k-points. The sums over the Fermi surface are at 300 K, without spin–orbit coupling. The plasma frequency is Drude's, unscreened. All electrons are taken to have one mean free path λ, which isn't calculated. Correlations that make electrons heavier are left out."], "values": {"plasma_frequency_eV": 3.76, "rms_fermi_velocity_1e5_m_per_s": 5.15, "resistivity_times_mean_free_path_1e-16_ohm_m2": 18.6, "lowest_plasma_frequency_eV": 2.98, "highest_plasma_frequency_eV": 4.1, "resistivity_times_mean_free_path_along_best_axis_1e-16_ohm_m2": 16.2, "resistivity_times_mean_free_path_along_worst_axis_1e-16_ohm_m2": 26.1}, "structure": {"cell": {"a": 4.465, "c": 4.471}, "sites": [["La", "1a", 0, 0, 0], ["Al", "2d", "1/3", "2/3", 0.5]], "relaxed_in": "r²SCAN", "starting_structure": "a calculated one from the Alexandria database"}, "ground_state": {"method": "r²SCAN", "program": "dft", "energy_above_hull_meV_per_atom": 27, "magnetic_order": "none"}, "notes_on_the_results": {"notes": ["The plasma frequency is 4.10 eV in the ab plane and 2.98 along c, with a root mean square of 3.76. On their own k-mesh, these sums have 0.53 states per eV and atom at the Fermi level.", "The resistivity times λ is 16.2 × 10⁻¹⁶ Ω m² in the ab plane and 26.1 along c, with a harmonic mean of 18.6.", "The remaining notes are on the crystal's structure and ground state.", "The crystal lies 27 meV per atom above another structure of this formula, one from the Materials Project in space group Fd-3m."]}, "run_times": {"this_property": ["r²SCAN single point with band energies, 3 runs (3 atoms, 9×9×9 k-mesh): from 8 s (bands at 96 k-points) to 17 s (bands at 320 k-points) on 4 vCPUs (Intel Xeon), summing to 36 s.", "BoltzTraP2, band interpolation and Boltzmann transport, 2 runs (3 atoms, 3 bands): 5 s (96 irreducible k-points) and 5 s (216 irreducible k-points) on 4 vCPUs (AMD EPYC).", "Together these used 3.1 vCPU-minutes."]}}